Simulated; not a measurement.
{"series": "Permittivity and gap: Ruddlesden–Popper Caₙ₊₁ZrₙO₃ₙ₊₁, as a (001) film at −2% biaxial strain", "what_changes": "n", "about": "These values are gathered from the members' own records, and the series may have further members that aren't given here. A pair of members is compared in the methods that have both. The methods disagree on it if two put it in opposite orders, each by more than any stated margin, and it's otherwise too close to tell if one is within that margin. Signs are counted likewise. A percentage is null where the mean size is within the margin. Agreement between methods doesn't show that they're right.", "quantities": [{"quantity": "1000 over the static permittivity normal to the film", "methods_and_checks": ["DFT in VASP at 0 K, in small ordered cells, from structures that the learned potential PET-MAD proposed. Each functional has its own relaxations. A ferroelectric cell's permittivity is that of one frozen domain. So a dopant or strain that makes it more polar can lower it here, and yet raise it at room temperature, by bringing the Curie point nearer. No such permittivity has a check against measurements. Of the checks against measurements that bear on such cells, r²SCAN+rVV10 passed 2 and missed 1, as the members' records say."], "members": [{"member": "1", "r²SCAN+rVV10": 63.0, "PBEsol": 59.9, "LDA": 60.5}, {"member": "2", "note": "By formal charges, its ions' shifts give a polarisation in µC/cm² of 12.3 in r²SCAN+rVV10, 12.9 in PBEsol and 13.5 in the LDA.", "r²SCAN+rVV10": 37.5, "PBEsol": 33.0, "LDA": 31.1}, {"member": "3", "note": "Its own record lists a doubt.", "r²SCAN+rVV10": 29.7, "PBEsol": 25.3, "LDA": 23.2}, {"member": "∞, the perovskite", "r²SCAN+rVV10": 28.3, "PBEsol": 25.7, "LDA": 29.0}], "agreement": {"margin": 0.6, "all methods": {"on_each_member's_sign": {"agree": 4, "disagree": 0}, "on_each_pair's_order": {"agree": 5, "disagree": 1}}, "PBEsol against r²SCAN+rVV10": {"on_each_member's_sign": {"agree": 4, "disagree": 0}, "on_each_pair's_order": {"agree": 5, "disagree": 0, "too_close_to_tell": 1}, "mean_difference": -3.65, "mean_absolute_difference_as_percent_of_the_mean_size": 9.2, "mean_absolute_difference_in_changes_between_members_as_percent_of_their_mean_size": 6.3}, "LDA against r²SCAN+rVV10": {"on_each_member's_sign": {"agree": 4, "disagree": 0}, "on_each_pair's_order": {"agree": 5, "disagree": 1}, "mean_difference": -3.67, "mean_absolute_difference_as_percent_of_the_mean_size": 10.2, "mean_absolute_difference_in_changes_between_members_as_percent_of_their_mean_size": 22.8}}}, {"quantity": "1000 over the mean static permittivity", "methods_and_checks": ["DFT in VASP at 0 K, in small ordered cells, from structures that the learned potential PET-MAD proposed. Each functional has its own relaxations. A ferroelectric cell's permittivity is that of one frozen domain. So a dopant or strain that makes it more polar can lower it here, and yet raise it at room temperature, by bringing the Curie point nearer. No such permittivity has a check against measurements. Of the checks against measurements that bear on such cells, r²SCAN+rVV10 passed 2 and missed 1, as the members' records say."], "members": [{"member": "1", "r²SCAN+rVV10": 49.3, "PBEsol": 46.2, "LDA": 47.5}, {"member": "2", "note": "By formal charges, its ions' shifts give a polarisation in µC/cm² of 12.3 in r²SCAN+rVV10, 12.9 in PBEsol and 13.5 in the LDA.", "r²SCAN+rVV10": 39.3, "PBEsol": 35.4, "LDA": 35.8}, {"member": "3", "note": "Its own record lists a doubt.", "r²SCAN+rVV10": 35.2, "PBEsol": 31.5, "LDA": 31.1}, {"member": "∞, the perovskite", "r²SCAN+rVV10": 30.3, "PBEsol": 27.4, "LDA": 29.6}], "agreement": {"margin": 0.5, "all methods": {"on_each_member's_sign": {"agree": 4, "disagree": 0}, "on_each_pair's_order": {"agree": 6, "disagree": 0}}, "PBEsol against r²SCAN+rVV10": {"on_each_member's_sign": {"agree": 4, "disagree": 0}, "on_each_pair's_order": {"agree": 6, "disagree": 0}, "mean_difference": -3.4, "mean_absolute_difference_as_percent_of_the_mean_size": 8.8, "mean_absolute_difference_in_changes_between_members_as_percent_of_their_mean_size": 5.9}, "LDA against r²SCAN+rVV10": {"on_each_member's_sign": {"agree": 4, "disagree": 0}, "on_each_pair's_order": {"agree": 6, "disagree": 0}, "mean_difference": -2.52, "mean_absolute_difference_as_percent_of_the_mean_size": 6.6, "mean_absolute_difference_in_changes_between_members_as_percent_of_their_mean_size": 19.5}}}, {"quantity": "the permittivity between fields of ±1 MV/cm normal to the film", "methods_and_checks": ["DFT in VASP at 0 K, in small ordered cells, from structures that the learned potential PET-MAD proposed. Each functional has its own relaxations. For such cells it has no check against measurements."], "members": [{"member": "1", "r²SCAN+rVV10": 15.9, "PBEsol": 16.7, "LDA": 16.5}, {"member": "2", "r²SCAN+rVV10": 26.7, "PBEsol": 30.3, "LDA": 31.9}, {"member": "3", "note": "Its own record lists a doubt.", "r²SCAN+rVV10": 33.6, "PBEsol": 38.8, "LDA": 41.7}, {"member": "∞, the perovskite", "r²SCAN+rVV10": 35.2, "PBEsol": 39.1, "LDA": 34.3}], "agreement": {"margin": 1.0, "all methods": {"on_each_member's_sign": {"agree": 4, "disagree": 0}, "on_each_pair's_order": {"agree": 5, "disagree": 1}}, "PBEsol against r²SCAN+rVV10": {"on_each_member's_sign": {"agree": 4, "disagree": 0}, "on_each_pair's_order": {"agree": 5, "disagree": 0, "too_close_to_tell": 1}, "mean_difference": 3.37, "mean_absolute_difference_as_percent_of_the_mean_size": 12.1, "mean_absolute_difference_in_changes_between_members_as_percent_of_their_mean_size": 20.8}, "LDA against r²SCAN+rVV10": {"on_each_member's_sign": {"agree": 4, "disagree": 0}, "on_each_pair's_order": {"agree": 5, "disagree": 1}, "mean_difference": 3.25, "mean_absolute_difference_as_percent_of_the_mean_size": 13.3, "mean_absolute_difference_in_changes_between_members_as_percent_of_their_mean_size": 48.8}}}, {"quantity": "the gap, in eV", "methods_and_checks": ["DFT in VASP at 0 K, in small ordered cells, from structures that the learned potential PET-MAD proposed. Each functional has its own relaxations, but for the hybrids and any G₀W₀, which are on the r²SCAN+rVV10 structures. Of the checks against measurements that bear on such cells, HSE06 passed 1 and missed none, as the members' records say."], "members": [{"member": "1", "r²SCAN+rVV10": 4.65, "PBEsol": 4.11, "LDA": 4.12, "HSE06": 5.79, "dielectric-dependent hybrid": 6.44}, {"member": "2", "r²SCAN+rVV10": 4.66, "PBEsol": 4.1, "LDA": 4.11, "HSE06": 5.78, "dielectric-dependent hybrid": 6.32}, {"member": "3", "note": "Its own record lists a doubt.", "r²SCAN+rVV10": 4.68, "PBEsol": 4.11, "LDA": 4.13, "HSE06": 5.81, "dielectric-dependent hybrid": 6.3}, {"member": "∞, the perovskite", "r²SCAN+rVV10": 4.57, "PBEsol": 4.0, "LDA": 4.02, "HSE06": 5.68, "dielectric-dependent hybrid": 6.08}], "agreement": {"margin": 0.02, "all methods": {"on_each_member's_sign": {"agree": 4, "disagree": 0}, "on_each_pair's_order": {"agree": 3, "disagree": 1, "too_close_to_tell": 2}}, "PBEsol against r²SCAN+rVV10": {"on_each_member's_sign": {"agree": 4, "disagree": 0}, "on_each_pair's_order": {"agree": 3, "disagree": 0, "too_close_to_tell": 3}, "mean_difference": -0.56, "mean_absolute_difference_as_percent_of_the_mean_size": 12.1, "mean_absolute_difference_in_changes_between_members_as_percent_of_their_mean_size": 29.4}, "LDA against r²SCAN+rVV10": {"on_each_member's_sign": {"agree": 4, "disagree": 0}, "on_each_pair's_order": {"agree": 3, "disagree": 0, "too_close_to_tell": 3}, "mean_difference": -0.545, "mean_absolute_difference_as_percent_of_the_mean_size": 11.7, "mean_absolute_difference_in_changes_between_members_as_percent_of_their_mean_size": 17.6}, "HSE06 against r²SCAN+rVV10": {"on_each_member's_sign": {"agree": 4, "disagree": 0}, "on_each_pair's_order": {"agree": 3, "disagree": 0, "too_close_to_tell": 3}, "mean_difference": 1.12, "mean_absolute_difference_as_percent_of_the_mean_size": 24.2, "mean_absolute_difference_in_changes_between_members_as_percent_of_their_mean_size": 29.4}, "dielectric-dependent hybrid against r²SCAN+rVV10": {"on_each_member's_sign": {"agree": 4, "disagree": 0}, "on_each_pair's_order": {"agree": 3, "disagree": 1, "too_close_to_tell": 2}, "mean_difference": 1.65, "mean_absolute_difference_as_percent_of_the_mean_size": 35.5, "mean_absolute_difference_in_changes_between_members_as_percent_of_their_mean_size": 258.8}}}]}